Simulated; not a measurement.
{"formula": "FeVTe2", "space_group": "Pmna", "property": "electric field gradients and quadrupole couplings", "method": {"name": "r²SCAN+rVV10", "program": "dft", "known_error": "In our tests on 74 crystals, none a known magnet or with a U, 83 quadrupole couplings lay typically 10% from the measured ones, but small ones can be far off, and in four salts with nearly degenerate d orbitals Fe's Mössbauer splittings were mostly 1.6 to 3 times too large."}, "notes": ["The gradients are for atoms at rest. Vzz is the tensor's principal value of largest size. A coupling is the size of eQVzz/h, for the isotope's tabulated quadrupole moment Q (Stone, IAEA, INDC(NDS)-0833, 2021). A site's number counts its element's sites in the structure's order.", "Spin–orbit coupling is left out, which can move the gradients at and beside Te. In our tests it moved some heavy elements' by next to nothing, and Bi's in Bi₂Se₃ by over half.", "The gradients are those of the magnetic state, whose order, uneven filling of the orbitals or slight distortion can give a site a gradient or an asymmetry that the structure's symmetry forbids. Where it makes a site's atoms differ, the largest is given. An NQR line leaves out the hyperfine field of that order, which would split it.", "The remaining notes are on the crystal's structure and ground state.", "The ground state's band edges weren't searched for again with spin–orbit coupling, so its gap with that may be too wide. The ground state's two gaps alone don't show whether spin–orbit coupling has inverted the bands.", "r²SCAN+rVV10 can give a metal moments that are too large, or that the real one lacks, and can choose the wrong order.", "r²SCAN puts the magnetic metals Cr, Fe and Co too low in energy beside many of their compounds, so this crystal's energy above the hull may be too high."], "caution": "Some of these results are doubtful; see the notes after them.", "values": {"sites": {"Fe": {"Vzz_1e21_V_per_m2": 6.12, "asymmetry": 0.66}, "V": {"Vzz_1e21_V_per_m2": 3.36, "asymmetry": 0.97, "isotope": "51V", "quadrupole_coupling_size_MHz": 4.22, "highest_NQR_line_MHz": 0.813}, "Te1": {"Vzz_1e21_V_per_m2": -4.88, "asymmetry": 0.82}, "Te2": {"Vzz_1e21_V_per_m2": -13.6, "asymmetry": 0.35}}}, "structure": {"cell": {"a": 8.192, "b": 7.273, "c": 6.369}, "sites": [["Fe", "4h", 0, 0.1178, 0.1254], ["V", "4e", 0.2951, 0, 0], ["Te", "4g", 0.25, 0.3099, 0.25], ["Te", "4h", 0, 0.2162, 0.7274]], "relaxed_in": "r²SCAN+rVV10", "starting_structure": "a calculated one from the Open Quantum Materials Database"}, "ground_state": {"method": "r²SCAN+rVV10", "program": "dft", "energy_above_hull_meV_per_atom": 67, "magnetic_order": "antiferromagnetic", "kind_of_order_is_decided_in_this_method": false}, "notes_on_the_results": {"notes": ["By Löwdin's projections, V's d orbitals hold 3.93 electrons, and dxy + dx²−y² − (dxz + dyz)/2 − dz² is +0.13, with z along the axis of Vzz. These counts move charge from anions to cations, so they compare only between sites with like neighbours, and to about 0.03 electron. A positive imbalance makes Vzz more positive, but uneven p orbitals, which aren't counted, often outweigh it.", "At Fe, Te1 and Te2, a coarser mesh of k-points may change the gradient by up to a quarter, or by 0.04 × 10²¹ V/m² where it is small.", "Where the asymmetry is near 1, Vzz's sign and axis say little.", "The remaining notes are on the crystal's structure and ground state.", "Another structure of this formula, one from Alexandria in space group P2_1/c, lies 19 meV per atom below the crystal.", "The magnetic order is undecided, since the lowest states are too close to rank with confidence.", "The ground state's bands, in r²SCAN+rVV10, touch or overlap only slightly, and that functional can close a real gap."]}, "run_times": {"this_property": ["r²SCAN+rVV10 single point with electric field gradients, 2 runs (32 atoms, spin-polarised): 1.7 min (105 k-points) and 2.9 min (140 k-points) on 16 vCPUs.", "r²SCAN+rVV10 single point (32 atoms, 120 k-points, spin-polarised): 3.1 min on 16 vCPUs (AMD EPYC).", "Together these used 2.1 vCPU-hours."]}}